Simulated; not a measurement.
{"material": "amorphous La₀.₇Sc₀.₃O₁.₀₉N₀.₂₇ on 4H-SiC", "family": "amorphous insulators on GaN and silicon carbide", "design": {"channel": "4H-SiC", "host": "La", "guest": "Sc", "share": 0.3, "nitrogen": 0.2}, "what": "one cell of amorphous La₀.₇Sc₀.₃O₁.₀₉N₀.₂₇", "formula": "La28Sc12N10O45", "method": "Quenched from the melt with the learned potential PET-MAD, which also gave the vibrations, and relaxed with its cell in r²SCAN (our DFT code). The gap with vibrations is from one snapshot, so its difference from the gap at rest is noisy. A gap is at Γ. It passes over one filled level for every 20 anions, and up to as many empty ones that are spread over fewer than ten atoms. The optical permittivity is from r²SCAN in VASP.", "check_against_measurements": {"summary": "Barriers for holes were compared with 18 photoemission values from three groups, mostly of simple oxides on GaN. A change of insulator within one group's values was 0.63 eV off, against 1.03 eV for predicting no change, but among the metal oxides alone it was hardly better than predicting no change. Barriers for electrons failed the same check (1.6 eV off, no better than no change), and oxynitrides, the interface's own dipole and the other properties are unchecked.", "properties": {"barrier for holes": {"bar": "missed, with an error in a change of 0.63 eV, where 0.5 was allowed and predicting no change gives 1.03", "least_change_taken_as_resolved": "0.65 eV"}}, "failed": {"barrier for electrons": "an error in a change of 1.63 eV, against a bar of 0.50 and 1.60 for predicting no change"}}, "known_limit": "Against 12 measured cases on GaN and SiC, ten of this method's conduction edges were within about 0.8 eV, as often high as low. MgO's was about 3 eV too low, and that of an oxide of Al and Ti 1.5 eV too high. So a change in the barrier for electrons between insulators was no better than predicting none.", "caveats": ["By our own rule, a cell is partly crystallised if its cations' strongest Bragg peak is over half a perfect crystal's. Glassy ones have 0.15 to 0.4 of it, and some lie between.", "The hybrid's gaps of these glasses can miss those of real films by about 2 eV either way. Silica's is 9.9 eV against a measured 8.9 (Afanas'ev and Stesmans, 2000), and MgO's barriers on GaN are 2.3 eV for holes and 0.1 for electrons, against a measured 1.2 and 2.8 (Supardan and colleagues, 2019)."], "quench_ps": 14.7, "partly_crystallised": false, "density_g_cm3": 5.538, "optical_permittivity_zz": 4.739, "gap_ev": {"r2scan": 2.715, "hse06": 3.477, "dielectric_dependent_pbe0": 3.918, "dielectric_dependent_pbe0_with_vibrations": 3.821}, "cations": {"La": {"anions_around": 6.107, "median_bond_angstrom": 2.487}, "Sc": {"anions_around": 5.333, "median_bond_angstrom": 2.093}}, "largest_force_left_ev_angstrom": 0.028, "structure_from_learned_potential": {"lattice_angstrom": [[11.625, 0.0, 0.0], [0.0, 11.625, 0.0], [0.0, 0.0, 11.625]], "sites_fractional": [["La", 0.426, 0.5677, 0.4981], ["La", 0.9229, 0.5904, 0.8531], ["O", 0.2765, 0.2758, 0.8535], ["La", 0.7405, 0.4492, 0.0595], ["O", 0.5446, 0.1349, 0.1701], ["N", 0.6958, 0.6886, 0.2025], ["O", 0.8318, 0.3367, 0.7631], ["La", 0.0214, 0.5172, 0.4888], ["O", 0.7302, 0.9811, 0.2659], ["Sc", 0.6333, 0.827, 0.3166], ["N", 0.0967, 0.969, 0.0107], ["O", 0.5645, 0.3952, 0.4466], ["La", 0.8846, 0.7019, 0.2844], ["Sc", 0.7213, 0.1256, 0.1441], ["O", 0.6141, 0.5748, 0.6384], ["O", 0.0162, 0.6906, 0.5952], ["O", 0.7391, 0.0935, 0.6565], ["N", 0.1577, 0.3112, 0.0719], ["O", 0.6435, 0.8119, 0.6873], ["Sc", 0.0315, 0.7986, 0.016], ["La", 0.7311, 0.7857, 0.0233], ["O", 0.5848, 0.6843, 0.4243], ["La", 0.2448, 0.399, 0.6969], ["O", 0.3325, 0.3439, 0.5141], ["La", 0.1029, 0.9924, 0.8006], ["O", 0.7222, 0.2321, 0.2988], ["Sc", 0.4774, 0.2559, 0.5549], ["O", 0.2158, 0.5558, 0.5544], ["O", 0.5227, 0.164, 0.4177], ["Sc", 0.6997, 0.7096, 0.5477], ["La", 0.804, 0.9244, 0.7555], ["La", 0.4582, 0.9131, 0.6092], ["La", 0.1424, 0.1215, 0.1463], ["La", 0.2312, 0.6, 0.9455], ["N", 0.9237, 0.1097, 0.1636], ["O", 0.9151, 0.0952, 0.4241], ["O", 0.3903, 0.5149, 0.028], ["La", 0.2087, 0.757, 0.3047], ["O", 0.5462, 0.9327, 0.4363], ["O", 0.068, 0.6201, 0.3154], ["O", 0.3329, 0.9813, 0.8561], ["La", 0.3729, 0.3188, 0.0419], ["La", 0.0564, 0.4719, 0.1571], ["La", 0.5311, 0.6533, 0.7958], ["N", 0.9025, 0.8107, 0.8986], ["O", 0.582, 0.4274, 0.1896], ["N", 0.7964, 0.8254, 0.4393], ["La", 0.6815, 0.5217, 0.3345], ["O", 0.3214, 0.0239, 0.1102], ["O", 0.572, 0.3037, 0.6886], ["O", 0.4944, 0.1668, 0.9114], ["O", 0.2229, 0.1301, 0.3456], ["O", 0.8995, 0.3429, 0.511], ["La", 0.4213, 0.0341, 0.2929], ["La", 0.7036, 0.0654, 0.4525], ["Sc", 0.9563, 0.8335, 0.5178], ["N", 0.9364, 0.1064, 0.8534], ["O", 0.4063, 0.1145, 0.6362], ["O", 0.8102, 0.5764, 0.4906], ["O", 0.0437, 0.8848, 0.3703], ["O", 0.175, 0.7815, 0.8657], ["La", 0.141, 0.0386, 0.5046], ["Sc", 0.5511, 0.2843, 0.2869], ["La", 0.2086, 0.7212, 0.6643], ["La", 0.6912, 0.2001, 0.844], ["Sc", 0.9086, 0.0179, 0.0037], ["O", 0.9158, 0.8443, 0.1474], ["O", 0.2619, 0.8857, 0.5308], ["O", 0.3336, 0.5607, 0.7769], ["O", 0.7303, 0.5974, 0.9148], ["N", 0.7187, 0.0059, 0.9874], ["O", 0.0881, 0.4744, 0.7974], ["O", 0.1272, 0.171, 0.6679], ["O", 0.0374, 0.6252, 0.0181], ["La", 0.4563, 0.6689, 0.1456], ["La", 0.9139, 0.2692, 0.3215], ["La", 0.9266, 0.1837, 0.6421], ["Sc", 0.2565, 0.3011, 0.3634], ["N", 0.9835, 0.9542, 0.6384], ["O", 0.9284, 0.4294, 0.9944], ["O", 0.3615, 0.6362, 0.3262], ["O", 0.1016, 0.3708, 0.3427], ["N", 0.2567, 0.7481, 0.1068], ["O", 0.3762, 0.2932, 0.2461], ["La", 0.51, 0.9865, 0.0098], ["La", 0.0352, 0.2961, 0.9008], ["O", 0.7221, 0.2611, 0.0289], ["La", 0.7227, 0.4132, 0.6118], ["Sc", 0.9059, 0.9756, 0.2803], ["Sc", 0.258, 0.8949, 0.0028], ["Sc", 0.3686, 0.1405, 0.8017], ["O", 0.4117, 0.7254, 0.6375], ["O", 0.5035, 0.8691, 0.2035], ["O", 0.8655, 0.4737, 0.2392], ["O", 0.5275, 0.7774, 0.9635]]}, "structure_after_r2scan": {"lattice_angstrom": [[11.611, 0.166, -0.266], [0.166, 11.709, -0.144], [-0.266, -0.144, 11.674]], "sites_fractional": [["La", 0.4347, 0.5633, 0.4972], ["La", 0.9159, 0.5897, 0.8601], ["O", 0.2713, 0.2893, 0.8528], ["La", 0.7379, 0.4519, 0.0592], ["O", 0.5391, 0.1428, 0.1618], ["N", 0.6983, 0.6845, 0.2016], ["O", 0.8268, 0.3311, 0.7616], ["La", 0.0286, 0.5153, 0.4901], ["O", 0.7283, 0.9799, 0.2595], ["Sc", 0.6354, 0.8255, 0.3152], ["N", 0.0916, 0.9641, 0.0209], ["O", 0.5672, 0.4007, 0.4434], ["La", 0.8858, 0.6995, 0.2871], ["Sc", 0.7146, 0.131, 0.1393], ["O", 0.6269, 0.5781, 0.6383], ["O", 0.0307, 0.6989, 0.5738], ["O", 0.7375, 0.1008, 0.6503], ["N", 0.1542, 0.3056, 0.0685], ["O", 0.6479, 0.8166, 0.6807], ["Sc", 0.0257, 0.7983, 0.0268], ["La", 0.7247, 0.7955, 0.0286], ["O", 0.5885, 0.6846, 0.4214], ["La", 0.2598, 0.4144, 0.7038], ["O", 0.3327, 0.3355, 0.5224], ["La", 0.0971, 0.9768, 0.8081], ["O", 0.7205, 0.2334, 0.3005], ["Sc", 0.4778, 0.2454, 0.5612], ["O", 0.2264, 0.5561, 0.5549], ["O", 0.5259, 0.1678, 0.4171], ["Sc", 0.7062, 0.7074, 0.5468], ["La", 0.8005, 0.9276, 0.7557], ["La", 0.4643, 0.9079, 0.5979], ["La", 0.139, 0.1228, 0.1494], ["La", 0.2277, 0.6018, 0.9487], ["N", 0.9189, 0.1108, 0.1661], ["O", 0.9162, 0.0916, 0.4243], ["O", 0.3822, 0.5074, 0.036], ["La", 0.2064, 0.753, 0.3133], ["O", 0.5476, 0.9341, 0.4301], ["O", 0.0711, 0.6144, 0.3149], ["O", 0.3157, 0.9857, 0.8583], ["La", 0.3731, 0.3111, 0.0426], ["La", 0.0558, 0.4662, 0.1579], ["La", 0.5372, 0.6581, 0.7964], ["N", 0.8965, 0.8105, 0.9022], ["O", 0.579, 0.4293, 0.1922], ["N", 0.7947, 0.8237, 0.4388], ["La", 0.6872, 0.5208, 0.3328], ["O", 0.3189, 0.0282, 0.1068], ["O", 0.571, 0.3144, 0.6879], ["O", 0.4781, 0.165, 0.8935], ["O", 0.2299, 0.1239, 0.351], ["O", 0.9131, 0.3381, 0.5204], ["La", 0.4269, 0.0365, 0.2838], ["La", 0.7071, 0.0639, 0.4475], ["Sc", 0.9574, 0.8424, 0.5139], ["N", 0.9376, 0.111, 0.8567], ["O", 0.4098, 0.1075, 0.6357], ["O", 0.8176, 0.5736, 0.4946], ["O", 0.0444, 0.8887, 0.3718], ["O", 0.1786, 0.7808, 0.8696], ["La", 0.1491, 0.0376, 0.5073], ["Sc", 0.5491, 0.2907, 0.2915], ["La", 0.2174, 0.7229, 0.6642], ["La", 0.6811, 0.2049, 0.8385], ["Sc", 0.9044, 0.0257, 0.0015], ["O", 0.9138, 0.8385, 0.1532], ["O", 0.2632, 0.881, 0.5236], ["O", 0.3405, 0.574, 0.7834], ["O", 0.7223, 0.6014, 0.9201], ["N", 0.7146, 0.0141, 0.9826], ["O", 0.0891, 0.4828, 0.7906], ["O", 0.1515, 0.1396, 0.691], ["O", 0.0364, 0.6251, 0.023], ["La", 0.4542, 0.6622, 0.1546], ["La", 0.9137, 0.2661, 0.3274], ["La", 0.9277, 0.1755, 0.6499], ["Sc", 0.2594, 0.2941, 0.3677], ["N", 0.9744, 0.9569, 0.642], ["O", 0.9254, 0.4319, 0.9904], ["O", 0.3646, 0.6336, 0.3273], ["O", 0.1023, 0.3625, 0.3426], ["N", 0.2569, 0.7483, 0.1139], ["O", 0.3724, 0.294, 0.2504], ["La", 0.4999, 0.9972, 0.9952], ["La", 0.0442, 0.299, 0.8932], ["O", 0.7079, 0.2664, 0.026], ["La", 0.7269, 0.4097, 0.6083], ["Sc", 0.9055, 0.9769, 0.2757], ["Sc", 0.2547, 0.8905, 0.0107], ["Sc", 0.3356, 0.137, 0.7873], ["O", 0.4168, 0.7238, 0.632], ["O", 0.5057, 0.8658, 0.1971], ["O", 0.8674, 0.4663, 0.2396], ["O", 0.5283, 0.7907, 0.9482]]}, "run_times": ["r²SCAN and HSE06 on the channel's crystal in our DFT code (8 atoms): 8 s on 16 vCPUs (Intel Xeon).", "melt, quench and vibrations of the glass with PET-MAD, 6 runs (95 atoms): 594 to 1,835 s each on 4 vCPUs (AMD EPYC, Intel Xeon).", "r²SCAN relaxation of the glass in our DFT code, 6 runs (95 atoms): 384 to 1,148 s each on 16 vCPUs (Intel Xeon).", "levels of the glass in our DFT code, once with HSE06 and twice with dielectric-dependent PBE0, 6 runs (95 atoms): 436 to 797 s each on 16 vCPUs (Intel Xeon).", "melt and quench of the insulator on the channel with PET-MAD, 10 runs (271 atoms): 497 to 1,590 s each on 16 vCPUs (AMD EPYC, Intel Xeon).", "r²SCAN relaxation of the stack in our DFT code, 10 runs (367 atoms): 360 to 826 s each on 16 vCPUs (Intel Xeon)."]}